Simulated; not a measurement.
{"material": "amorphous Nb₀.₉Al₀.₁O₂.₄ on Ge", "family": "amorphous insulators on silicon, germanium and other cubic channels", "design": {"channel": "Ge", "host": "Nb", "guest": "Al", "share": 0.1, "nitrogen": 0}, "what": "one periodic stack of amorphous Nb₀.₉Al₀.₁O₂.₄ and Ge(001), with two interfaces", "formula": "Al4Nb34Ge88O107", "method": "A stack is periodic, with two abrupt interfaces on Ge(001), and has no native oxide, interlayer, hydrogen or fixed charge. The insulator has just enough extra anions to take the electrons of the faces' cut bonds. The insulator was melted and quenched between the faces by the learned potential PET-MAD, with every mass set to 25 u, under restraints that keep the channel whole, its back bonds free of anions, the anions apart and the film unpolarised. Then r²SCAN relaxed it for up to about eight steps at one k-point, with the channel's inner planes held, and lined up the two sides by the potentials at their atoms. The insulator's edges are medians over 6 cells of the glass alone, which PET-MAD quenched and r²SCAN relaxed. They are from PBE0 with 1/ε∞ of exact exchange, in one snapshot of PET-MAD's zero-point and 300 K vibrations. The channel's edges are HSE06's at r²SCAN's lattice, with the valence edge raised as spin–orbit coupling raises r²SCAN's. The code is our DFT code, but for the channel's lattice and spin–orbit shift and the glass's ε∞, which are VASP's.", "check_against_measurements": {"summary": "This method failed its check, against internal photoemission from one group on 12 channels and photoemission from seven groups on silicon. Between channels, a change in the insulator's conduction edge over the channel's valence edge was 0.68 eV off (root mean square), where 0.5 was allowed and predicting no change gives 0.70. A change of insulator was 0.69 eV off for electrons, against 0.64, and 0.87 for holes, against 0.92. Without silica, both were about twice as far off as predicting no change. Against internal photoemission, the conduction edges of insulators other than silica lay 0.5 eV too low on silicon, on average, and 0.5 eV too high on germanium. Barriers for holes were 0.7 eV too high on average, and Al₂O₃'s and HfO₂'s on silicon 0.9 to 2.3 eV too high. Nine of the alloy channels weren't compared, SiGe among them. The channel's gap, which the barrier for electrons subtracts, is unchecked, as are the density, the permittivity and the bonds.", "properties": {}}, "caveats": ["The potential feels no long-range field, and it sets where the ions near the interface end up, and so the interface's dipole. Melting eight pairs again in r²SCAN moved their mean barriers by up to 0.7 eV, and the standard errors leave that out.", "A stack has a gap if r²SCAN gives it over 0.3 eV at its one k-point. The others are averaged in, and the mean is unsound if they are the majority.", "By our own rule, a cell is partly crystallised if its cations' strongest Bragg peak is over half a perfect crystal's. Glassy ones have 0.15 to 0.4 of it, and some lie between.", "The hybrid's gaps of these glasses can miss those of real films by about 2 eV either way. Silica's is 9.9 eV against a measured 8.9 (Afanas'ev and Stesmans, 2000)."], "this_stack": {"electron_barrier_ev": 0.961, "hole_barrier_ev": 3.772, "r2scan_gap_at_one_k_point_ev": 0.794}, "mean_of_all_stacks": {"electron_barrier_ev": 1.015, "hole_barrier_ev": 3.721, "percent_with_a_gap": 70.0}, "partly_crystallised": false, "strongest_bragg_peak_of_the_cations": 0.199, "mean_atom_of_the_channel_faces": {"bonds_to_insulator_anions": 2.125, "bonds_to_insulator_cations": 0.0, "bonds_along_the_face": 0.0, "share_with_under_four_bonds": 0.0}, "largest_force_left_ev_angstrom": 0.119, "quench_ps": 13.8, "structure_from_learned_potential": {"lattice_angstrom": [[11.361, 0.0, 0.0], [0.0, 11.361, 0.0], [0.0, 0.0, 37.302]], "sites_fractional": [["Ge", 0.9777, 0.9892, 0.383], ["Ge", 0.26, 0.2691, 0.3852], ["Ge", 0.0265, 0.529, 0.3787], ["Ge", 0.2303, 0.7392, 0.383], ["Ge", 0.5231, 0.0261, 0.3822], ["Ge", 0.7243, 0.2403, 0.3807], ["Ge", 0.468, 0.4758, 0.3779], ["Ge", 0.7704, 0.7844, 0.379], ["Ge", 0.1284, 0.378, 0.3434], ["Ge", 0.3723, 0.1282, 0.346], ["Ge", 0.1214, 0.8794, 0.345], ["Ge", 0.3685, 0.6309, 0.3433], ["Ge", 0.618, 0.3753, 0.3415], ["Ge", 0.872, 0.1305, 0.3444], ["Ge", 0.6264, 0.8871, 0.342], ["Ge", 0.8754, 0.6326, 0.3435], ["Ge", 0.0007, 0.2521, 0.3064], ["Ge", 0.2502, 0.0016, 0.3071], ["Ge", 0.0015, 0.7536, 0.305], ["Ge", 0.2512, 0.5015, 0.3045], ["Ge", 0.4952, 0.2475, 0.3048], ["Ge", 0.7532, 0.0056, 0.3042], ["Ge", 0.5017, 0.7524, 0.3063], ["Ge", 0.7502, 0.5022, 0.3061], ["Ge", 0.125, 0.125, 0.2665], ["Ge", 0.375, 0.375, 0.2665], ["Ge", 0.125, 0.625, 0.2665], ["Ge", 0.375, 0.875, 0.2665], ["Ge", 0.625, 0.125, 0.2665], ["Ge", 0.875, 0.375, 0.2665], ["Ge", 0.625, 0.625, 0.2665], ["Ge", 0.875, 0.875, 0.2665], ["Ge", 0.0, 0.0, 0.2284], ["Ge", 0.25, 0.25, 0.2284], ["Ge", 0.0, 0.5, 0.2284], ["Ge", 0.25, 0.75, 0.2284], ["Ge", 0.5, 0.0, 0.2284], ["Ge", 0.75, 0.25, 0.2284], ["Ge", 0.5, 0.5, 0.2284], ["Ge", 0.75, 0.75, 0.2284], ["Ge", 0.125, 0.375, 0.1904], ["Ge", 0.375, 0.125, 0.1904], ["Ge", 0.125, 0.875, 0.1904], ["Ge", 0.375, 0.625, 0.1904], ["Ge", 0.625, 0.375, 0.1904], ["Ge", 0.875, 0.125, 0.1904], ["Ge", 0.625, 0.875, 0.1904], ["Ge", 0.875, 0.625, 0.1904], ["Ge", 0.0, 0.25, 0.1523], ["Ge", 0.25, 0.0, 0.1523], ["Ge", 0.0, 0.75, 0.1523], ["Ge", 0.25, 0.5, 0.1523], ["Ge", 0.5, 0.25, 0.1523], ["Ge", 0.75, 0.0, 0.1523], ["Ge", 0.5, 0.75, 0.1523], ["Ge", 0.75, 0.5, 0.1523], ["Ge", 0.125, 0.125, 0.1142], ["Ge", 0.375, 0.375, 0.1142], ["Ge", 0.125, 0.625, 0.1142], ["Ge", 0.375, 0.875, 0.1142], ["Ge", 0.625, 0.125, 0.1142], ["Ge", 0.875, 0.375, 0.1142], ["Ge", 0.625, 0.625, 0.1142], ["Ge", 0.875, 0.875, 0.1142], ["Ge", 0.9921, 0.0067, 0.0753], ["Ge", 0.2482, 0.2535, 0.0735], ["Ge", 0.9983, 0.499, 0.0741], ["Ge", 0.2507, 0.7478, 0.0779], ["Ge", 0.5047, 0.005, 0.0755], ["Ge", 0.7445, 0.2561, 0.0754], ["Ge", 0.5042, 0.4958, 0.0743], ["Ge", 0.7543, 0.7434, 0.0764], ["Ge", 0.1281, 0.3837, 0.0333], ["Ge", 0.3815, 0.1336, 0.0358], ["Ge", 0.124, 0.8756, 0.0432], ["Ge", 0.3689, 0.6199, 0.0394], ["Ge", 0.6023, 0.3504, 0.0338], ["Ge", 0.8614, 0.1283, 0.0356], ["Ge", 0.6402, 0.8798, 0.0408], ["Ge", 0.8574, 0.6078, 0.0352], ["Ge", 0.9876, 0.2584, 0.9986], ["Ge", 0.2734, 0.9716, 0.0065], ["Ge", 0.0057, 0.7371, 0.0084], ["Ge", 0.2512, 0.5191, 0.9926], ["Ge", 0.4204, 0.2709, 0.9834], ["Ge", 0.72, 0.0207, 0.9931], ["Ge", 0.4892, 0.7682, 0.01], ["Ge", 0.7513, 0.4503, 0.9925], ["O", 0.7906, 0.5901, 0.5444], ["Nb", 0.0932, 0.8084, 0.5697], ["Al", 0.9142, 0.3321, 0.5815], ["O", 0.3286, 0.1236, 0.7196], ["Al", 0.4019, 0.858, 0.4453], ["O", 0.7246, 0.8163, 0.6003], ["O", 0.9694, 0.7026, 0.895], ["O", 0.788, 0.3208, 0.698], ["O", 0.0908, 0.8824, 0.7484], ["O", 0.3586, 0.9194, 0.4872], ["O", 0.0078, 0.5109, 0.9347], ["O", 0.4621, 0.2839, 0.8792], ["O", 0.6562, 0.4077, 0.6379], ["O", 0.6318, 0.4452, 0.8646], ["Nb", 0.1804, 0.1382, 0.9336], ["O", 0.2474, 0.9112, 0.6896], ["O", 0.3095, 0.5894, 0.8712], ["O", 0.557, 0.3236, 0.7357], ["Nb", 0.8552, 0.4179, 0.4509], ["O", 0.7419, 0.3686, 0.4951], ["O", 0.6876, 0.7352, 0.4157], ["O", 0.9577, 0.762, 0.8154], ["Nb", 0.0756, 0.1709, 0.4587], ["O", 0.1937, 0.2381, 0.8893], ["O", 0.2196, 0.0761, 0.7853], ["O", 0.8128, 0.5918, 0.6358], ["O", 0.6488, 0.9265, 0.9123], ["O", 0.6294, 0.458, 0.7833], ["Nb", 0.5568, 0.3694, 0.9084], ["O", 0.5491, 0.403, 0.5555], ["Nb", 0.6071, 0.6338, 0.448], ["O", 0.2253, 0.6649, 0.7955], ["O", 0.4823, 0.0233, 0.8071], ["O", 0.9804, 0.7774, 0.962], ["O", 0.9751, 0.2079, 0.5614], ["O", 0.9501, 0.2938, 0.8958], ["O", 0.7293, 0.4719, 0.9456], ["Nb", 0.6134, 0.3303, 0.5977], ["Nb", 0.2626, 0.9099, 0.6416], ["Nb", 0.2731, 0.1874, 0.6235], ["O", 0.9526, 0.2684, 0.4617], ["Nb", 0.094, 0.7736, 0.7868], ["O", 0.3211, 0.0937, 0.8489], ["O", 0.4929, 0.0466, 0.5508], ["O", 0.5983, 0.0956, 0.8707], ["O", 0.5979, 0.5695, 0.4976], ["Nb", 0.3615, 0.9356, 0.5351], ["O", 0.1744, 0.0619, 0.637], ["O", 0.0744, 0.5641, 0.8399], ["O", 0.0492, 0.0562, 0.4963], ["O", 0.4578, 0.2405, 0.6106], ["O", 0.1983, 0.3855, 0.8283], ["Nb", 0.4895, 0.1556, 0.8377], ["Nb", 0.2066, 0.0071, 0.7366], ["Nb", 0.1037, 0.138, 0.538], ["O", 0.115, 0.6373, 0.9901], ["O", 0.3364, 0.3505, 0.7438], ["O", 0.1285, 0.6296, 0.3974], ["O", 0.0495, 0.2013, 0.9579], ["O", 0.9421, 0.7107, 0.5788], ["O", 0.5374, 0.2812, 0.953], ["Nb", 0.3228, 0.9586, 0.8077], ["Nb", 0.8181, 0.4363, 0.6618], ["O", 0.3801, 0.867, 0.9896], ["O", 0.4703, 0.967, 0.4212], ["O", 0.1073, 0.3709, 0.7334], ["O", 0.1702, 0.0059, 0.8995], ["Nb", 0.7285, 0.4407, 0.8256], ["O", 0.8279, 0.312, 0.83], ["O", 0.1993, 0.237, 0.5848], ["O", 0.5716, 0.013, 0.9756], ["O", 0.3538, 0.8598, 0.8511], ["Nb", 0.5246, 0.891, 0.9402], ["O", 0.1861, 0.7658, 0.9121], ["O", 0.4009, 0.4921, 0.8031], ["O", 0.3718, 0.0372, 0.6189], ["O", 0.6687, 0.1734, 0.5973], ["O", 0.2512, 0.288, 0.6649], ["O", 0.5275, 0.5312, 0.4187], ["O", 0.3043, 0.2182, 0.9541], ["Nb", 0.7806, 0.6692, 0.5943], ["Nb", 0.9389, 0.6352, 0.8501], ["O", 0.853, 0.4318, 0.7604], ["O", 0.0271, 0.0605, 0.4219], ["O", 0.7897, 0.058, 0.952], ["Nb", 0.677, 0.4647, 0.5274], ["O", 0.6272, 0.1323, 0.3979], ["O", 0.0464, 0.9519, 0.5596], ["O", 0.5788, 0.2617, 0.8098], ["O", 0.3297, 0.8994, 0.7621], ["O", 0.3769, 0.4169, 0.9913], ["O", 0.5006, 0.749, 0.4595], ["O", 0.091, 0.6845, 0.5305], ["O", 0.1517, 0.2449, 0.5042], ["O", 0.6949, 0.5258, 0.7018], ["Nb", 0.26, 0.5414, 0.8272], ["O", 0.579, 0.9491, 0.6215], ["O", 0.199, 0.229, 0.4269], ["O", 0.2559, 0.8249, 0.5553], ["O", 0.7672, 0.3224, 0.4185], ["O", 0.9004, 0.3502, 0.6286], ["Nb", 0.5417, 0.7883, 0.602], ["O", 0.605, 0.6339, 0.5954], ["Nb", 0.5283, 0.0792, 0.5975], ["O", 0.8781, 0.3541, 0.9782], ["O", 0.1638, 0.8775, 0.8178], ["O", 0.0379, 0.6232, 0.7559], ["Nb", 0.8812, 0.4159, 0.92], ["O", 0.3989, 0.9873, 0.92], ["O", 0.7627, 0.37, 0.571], ["O", 0.765, 0.5523, 0.4493], ["Nb", 0.9699, 0.5747, 0.5353], ["O", 0.9502, 0.5018, 0.4925], ["Nb", 0.2052, 0.223, 0.84], ["O", 0.8534, 0.5054, 0.8802], ["O", 0.8029, 0.5861, 0.8207], ["Nb", 0.9903, 0.4839, 0.7366], ["O", 0.2858, 0.7963, 0.422], ["O", 0.85, 0.0913, 0.8728], ["Al", 0.9205, 0.2189, 0.855], ["Nb", 0.0762, 0.6704, 0.9358], ["O", 0.2497, 0.5723, 0.9458], ["O", 0.398, 0.804, 0.6298], ["Nb", 0.2351, 0.2595, 0.7152], ["O", 0.4757, 0.5049, 0.9198], ["Nb", 0.728, 0.0969, 0.9041], ["O", 0.97, 0.4624, 0.4174], ["O", 0.7147, 0.2621, 0.909], ["O", 0.2575, 0.0562, 0.5441], ["O", 0.5719, 0.7565, 0.9694], ["O", 0.1442, 0.8179, 0.62], ["O", 0.8757, 0.8812, 0.3986], ["Al", 0.3669, 0.6134, 0.9152], ["O", 0.3651, 0.2546, 0.8079], ["O", 0.4114, 0.7654, 0.9175], ["Nb", 0.2904, 0.8896, 0.8955], ["O", 0.1968, 0.0104, 0.9677], ["O", 0.9985, 0.4557, 0.5668], ["O", 0.4878, 0.8219, 0.5581], ["O", 0.9459, 0.5081, 0.6891], ["O", 0.1126, 0.136, 0.7223], ["Nb", 0.4638, 0.3565, 0.7794], ["O", 0.0502, 0.1836, 0.832], ["O", 0.3693, 0.3739, 0.3975], ["Nb", 0.699, 0.4091, 0.7335]]}, "structure_after_r2scan": {"lattice_angstrom": [[11.361, 0.0, 0.0], [0.0, 11.361, 0.0], [0.0, 0.0, 37.302]], "sites_fractional": [["Ge", 0.9778, 0.987, 0.3807], ["Ge", 0.2603, 0.2713, 0.3834], ["Ge", 0.0246, 0.5271, 0.3769], ["Ge", 0.2237, 0.7377, 0.3803], ["Ge", 0.5208, 0.0239, 0.3812], ["Ge", 0.721, 0.2369, 0.3799], ["Ge", 0.4689, 0.4732, 0.3765], ["Ge", 0.7705, 0.7846, 0.3782], ["Ge", 0.1272, 0.3778, 0.3424], ["Ge", 0.3704, 0.1266, 0.3458], ["Ge", 0.119, 0.878, 0.343], ["Ge", 0.3696, 0.6305, 0.3437], ["Ge", 0.6171, 0.3727, 0.3408], ["Ge", 0.8713, 0.131, 0.3443], ["Ge", 0.6253, 0.8858, 0.3417], ["Ge", 0.8718, 0.6301, 0.3436], ["Ge", 0.0001, 0.2511, 0.3054], ["Ge", 0.2494, 0.0007, 0.3057], ["Ge", 0.9981, 0.751, 0.3042], ["Ge", 0.252, 0.5018, 0.3041], ["Ge", 0.4939, 0.2455, 0.3041], ["Ge", 0.7526, 0.005, 0.3039], ["Ge", 0.5014, 0.7514, 0.3055], ["Ge", 0.7488, 0.5005, 0.3053], ["Ge", 0.125, 0.125, 0.2665], ["Ge", 0.375, 0.375, 0.2665], ["Ge", 0.125, 0.625, 0.2665], ["Ge", 0.375, 0.875, 0.2665], ["Ge", 0.625, 0.125, 0.2665], ["Ge", 0.875, 0.375, 0.2665], ["Ge", 0.625, 0.625, 0.2665], ["Ge", 0.875, 0.875, 0.2665], ["Ge", 0.0, 0.0, 0.2284], ["Ge", 0.25, 0.25, 0.2284], ["Ge", 0.0, 0.5, 0.2284], ["Ge", 0.25, 0.75, 0.2284], ["Ge", 0.5, 0.0, 0.2284], ["Ge", 0.75, 0.25, 0.2284], ["Ge", 0.5, 0.5, 0.2284], ["Ge", 0.75, 0.75, 0.2284], ["Ge", 0.125, 0.375, 0.1904], ["Ge", 0.375, 0.125, 0.1904], ["Ge", 0.125, 0.875, 0.1904], ["Ge", 0.375, 0.625, 0.1904], ["Ge", 0.625, 0.375, 0.1904], ["Ge", 0.875, 0.125, 0.1904], ["Ge", 0.625, 0.875, 0.1904], ["Ge", 0.875, 0.625, 0.1904], ["Ge", 0.0, 0.25, 0.1523], ["Ge", 0.25, 0.0, 0.1523], ["Ge", 0.0, 0.75, 0.1523], ["Ge", 0.25, 0.5, 0.1523], ["Ge", 0.5, 0.25, 0.1523], ["Ge", 0.75, 0.0, 0.1523], ["Ge", 0.5, 0.75, 0.1523], ["Ge", 0.75, 0.5, 0.1523], ["Ge", 0.125, 0.125, 0.1142], ["Ge", 0.375, 0.375, 0.1142], ["Ge", 0.125, 0.625, 0.1142], ["Ge", 0.375, 0.875, 0.1142], ["Ge", 0.625, 0.125, 0.1142], ["Ge", 0.875, 0.375, 0.1142], ["Ge", 0.625, 0.625, 0.1142], ["Ge", 0.875, 0.875, 0.1142], ["Ge", 0.9963, 0.0006, 0.0756], ["Ge", 0.2505, 0.2495, 0.0742], ["Ge", 1.0, 0.4966, 0.074], ["Ge", 0.2518, 0.7451, 0.0779], ["Ge", 0.5071, 0.0021, 0.0764], ["Ge", 0.7492, 0.2524, 0.0754], ["Ge", 0.508, 0.4922, 0.0748], ["Ge", 0.759, 0.7381, 0.0766], ["Ge", 0.1322, 0.3793, 0.0339], ["Ge", 0.3806, 0.1229, 0.0367], ["Ge", 0.124, 0.8684, 0.0415], ["Ge", 0.3716, 0.6142, 0.0401], ["Ge", 0.6051, 0.3448, 0.0339], ["Ge", 0.8659, 0.1216, 0.0362], ["Ge", 0.6409, 0.8737, 0.0427], ["Ge", 0.8601, 0.6025, 0.0332], ["Ge", 0.9956, 0.2503, 0.0008], ["Ge", 0.279, 0.9598, 0.0066], ["Ge", 0.0122, 0.7254, 0.0072], ["Ge", 0.2601, 0.5076, 0.9942], ["Ge", 0.4328, 0.2603, 0.9873], ["Ge", 0.728, 0.0045, 0.9952], ["Ge", 0.4939, 0.7605, 0.0126], ["Ge", 0.7561, 0.436, 0.9915], ["O", 0.809, 0.5937, 0.5429], ["Nb", 0.1046, 0.7963, 0.5712], ["Al", 0.9175, 0.3238, 0.5792], ["O", 0.3564, 0.0955, 0.7182], ["Al", 0.3928, 0.8524, 0.4416], ["O", 0.7387, 0.7901, 0.6123], ["O", 0.9907, 0.6722, 0.8927], ["O", 0.8011, 0.2857, 0.6974], ["O", 0.1222, 0.8567, 0.7467], ["O", 0.3552, 0.9019, 0.4853], ["O", 0.0171, 0.4909, 0.9357], ["O", 0.4889, 0.2553, 0.8823], ["O", 0.6631, 0.3811, 0.6383], ["O", 0.6509, 0.4188, 0.8667], ["Nb", 0.1934, 0.1284, 0.9355], ["O", 0.2773, 0.8884, 0.6887], ["O", 0.323, 0.5672, 0.8713], ["O", 0.5797, 0.2888, 0.7387], ["Nb", 0.856, 0.4141, 0.4489], ["O", 0.7431, 0.382, 0.4961], ["O", 0.6915, 0.7425, 0.4169], ["O", 0.979, 0.7352, 0.8135], ["Nb", 0.0773, 0.165, 0.4565], ["O", 0.2174, 0.2223, 0.8899], ["O", 0.2473, 0.0509, 0.7864], ["O", 0.8189, 0.5591, 0.6356], ["O", 0.6687, 0.8971, 0.914], ["O", 0.6533, 0.4274, 0.7848], ["Nb", 0.5769, 0.3506, 0.9123], ["O", 0.5536, 0.4083, 0.5546], ["Nb", 0.6091, 0.634, 0.4453], ["O", 0.2487, 0.6386, 0.7941], ["O", 0.5057, 0.9996, 0.8099], ["O", 0.9901, 0.7576, 0.96], ["O", 0.9757, 0.1997, 0.5582], ["O", 0.9702, 0.2702, 0.8971], ["O", 0.7345, 0.4451, 0.9431], ["Nb", 0.6189, 0.3259, 0.5946], ["Nb", 0.2847, 0.8943, 0.6407], ["Nb", 0.2898, 0.173, 0.6223], ["O", 0.9555, 0.2626, 0.4603], ["Nb", 0.1179, 0.7483, 0.7856], ["O", 0.3436, 0.0683, 0.8509], ["O", 0.4969, 0.0409, 0.5428], ["O", 0.6244, 0.0658, 0.8723], ["O", 0.6097, 0.5872, 0.497], ["Nb", 0.3656, 0.9246, 0.5327], ["O", 0.1986, 0.044, 0.6392], ["O", 0.0935, 0.536, 0.8372], ["O", 0.0449, 0.0477, 0.495], ["O", 0.4643, 0.2298, 0.6059], ["O", 0.2207, 0.3595, 0.8277], ["Nb", 0.5132, 0.1322, 0.8423], ["Nb", 0.2405, 0.98, 0.7373], ["Nb", 0.1037, 0.1246, 0.5357], ["O", 0.1238, 0.6244, 0.9905], ["O", 0.3596, 0.3171, 0.7466], ["O", 0.1253, 0.6273, 0.396], ["O", 0.0642, 0.1914, 0.961], ["O", 0.9578, 0.6999, 0.5828], ["O", 0.5492, 0.2657, 0.9558], ["Nb", 0.35, 0.9356, 0.8095], ["Nb", 0.8274, 0.4028, 0.6619], ["O", 0.3872, 0.8564, 0.9905], ["O", 0.4683, 0.963, 0.4203], ["O", 0.1334, 0.3519, 0.7307], ["O", 0.1874, 0.9952, 0.8994], ["Nb", 0.7495, 0.4087, 0.8285], ["O", 0.8483, 0.2798, 0.8319], ["O", 0.2016, 0.2194, 0.5865], ["O", 0.5847, 0.9977, 0.9744], ["O", 0.367, 0.8373, 0.8525], ["Nb", 0.5403, 0.8691, 0.941], ["O", 0.1983, 0.753, 0.9132], ["O", 0.4224, 0.4663, 0.804], ["O", 0.3874, 0.0221, 0.6132], ["O", 0.6743, 0.1711, 0.5877], ["O", 0.277, 0.2661, 0.6655], ["O", 0.544, 0.5218, 0.416], ["O", 0.3164, 0.2042, 0.9568], ["Nb", 0.7993, 0.6529, 0.5971], ["Nb", 0.9583, 0.6084, 0.8477], ["O", 0.8788, 0.3973, 0.7591], ["O", 0.0287, 0.0554, 0.4203], ["O", 0.8093, 0.0288, 0.9549], ["Nb", 0.68, 0.4806, 0.5278], ["O", 0.625, 0.1289, 0.3973], ["O", 0.0569, 0.9398, 0.5611], ["O", 0.6034, 0.2377, 0.8137], ["O", 0.3586, 0.8772, 0.7628], ["O", 0.3844, 0.4065, 0.9909], ["O", 0.4829, 0.7321, 0.4513], ["O", 0.0984, 0.6806, 0.5308], ["O", 0.1566, 0.2315, 0.5027], ["O", 0.7106, 0.4917, 0.704], ["Nb", 0.279, 0.5168, 0.827], ["O", 0.6016, 0.9439, 0.6097], ["O", 0.1967, 0.229, 0.425], ["O", 0.2671, 0.8154, 0.5567], ["O", 0.7656, 0.3161, 0.4186], ["O", 0.9056, 0.3225, 0.6266], ["Nb", 0.5593, 0.7775, 0.5988], ["O", 0.6265, 0.6247, 0.586], ["Nb", 0.5375, 0.0728, 0.589], ["O", 0.8857, 0.3423, 0.9785], ["O", 0.1836, 0.8527, 0.8164], ["O", 0.0566, 0.5984, 0.7534], ["Nb", 0.896, 0.3918, 0.9203], ["O", 0.4167, 0.968, 0.9205], ["O", 0.768, 0.3763, 0.5707], ["O", 0.7683, 0.5479, 0.446], ["Nb", 0.9803, 0.5656, 0.5334], ["O", 0.9591, 0.496, 0.4907], ["Nb", 0.2273, 0.1984, 0.8413], ["O", 0.8709, 0.4772, 0.879], ["O", 0.8258, 0.5518, 0.8189], ["Nb", 0.0116, 0.458, 0.7348], ["O", 0.2693, 0.8075, 0.4188], ["O", 0.876, 0.0625, 0.8764], ["Al", 0.9428, 0.1894, 0.8573], ["Nb", 0.0906, 0.6507, 0.9359], ["O", 0.259, 0.5571, 0.9462], ["O", 0.4249, 0.791, 0.6283], ["Nb", 0.2606, 0.2333, 0.7158], ["O", 0.4863, 0.4827, 0.92], ["Nb", 0.7517, 0.0676, 0.9071], ["O", 0.9711, 0.4551, 0.4156], ["O", 0.7334, 0.2315, 0.9119], ["O", 0.2595, 0.0436, 0.5411], ["O", 0.5801, 0.7407, 0.9727], ["O", 0.1638, 0.8032, 0.6211], ["O", 0.878, 0.879, 0.397], ["Al", 0.3785, 0.5944, 0.9156], ["O", 0.3901, 0.23, 0.8112], ["O", 0.4256, 0.7449, 0.9182], ["Nb", 0.3025, 0.8759, 0.8969], ["O", 0.21, 0.9931, 0.9657], ["O", 0.0043, 0.4463, 0.5656], ["O", 0.5004, 0.8167, 0.5556], ["O", 0.9579, 0.4746, 0.6875], ["O", 0.1426, 0.1132, 0.7258], ["Nb", 0.4885, 0.329, 0.7824], ["O", 0.0727, 0.1569, 0.8339], ["O", 0.3696, 0.374, 0.397], ["Nb", 0.7214, 0.3745, 0.7352]]}, "definitions": "The barrier for holes is the channel's valence edge less the insulator's, and that for electrons is the insulator's conduction edge less the channel's. By our own rule, the glass's valence edge passes over one filled level for every 20 anions, which in oxides usually puts it 0.2 to 0.7 eV under the highest, and with nitrogen can put it further. Its conduction edge passes over up to as many empty levels that are spread over fewer than ten atoms.", "run_times": ["r²SCAN and HSE06 on the channel's crystal in our DFT code (8 atoms): 44 s on 16 vCPUs (Intel Xeon).", "melt, quench and vibrations of the glass with PET-MAD, 6 runs (102 atoms): 1,402 to 2,180 s each on 4 vCPUs (AMD EPYC).", "r²SCAN relaxation of the glass in our DFT code, 6 runs (102 atoms): 174 to 1,583 s each on 16 vCPUs (AMD EPYC, Intel Xeon).", "levels of the glass in our DFT code, once with HSE06 and twice with dielectric-dependent PBE0, 6 runs (102 atoms): 289 to 652 s each on 16 vCPUs (AMD EPYC, Intel Xeon).", "melt and quench of the insulator on the channel with PET-MAD, 10 runs (233 atoms): 970 to 1,464 s each on 16 vCPUs (AMD EPYC).", "r²SCAN relaxation of the stack in our DFT code, 10 runs (233 atoms): 379 to 1,025 s each on 16 vCPUs (AMD EPYC, Intel Xeon)."]}